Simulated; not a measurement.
{"formula": "CeIn2PuSe4", "space_group": "P2/m", "property": "refractive index and optical absorption", "method": {"name": "r²SCAN+rVV10 by independent particles, moved to HSE06's gap, without excitons, local fields, phonons or spin–orbit coupling", "program": "dft", "known_error": "We have no test on magnets, and in our tests on 54 other crystals with direct gaps over 1.2 eV, it missed the refractive index measured below the gap by 3% on average."}, "notes": ["Spin–orbit coupling, which is left out, splits a partly filled f shell, and may change the gap and this spectrum markedly.", "The onsets share the error of HSE06's gap. We have no test on such magnets, and in our tests on four magnetic dioxides of actinides HSE06 missed the measured gap by 0.3 eV on average.", "The remaining notes are on the crystal's structure and ground state.", "r²SCAN leaves the 4f electron of trivalent Ce at the Fermi level, which can make an insulator a metal. A partly filled 4f shell has several states in r²SCAN, and a calculation can end in one that is up to 0.1 eV per atom above the lowest.", "A partly filled 5f shell has several states in r²SCAN, and a calculation can end in one that is up to 0.1 eV per atom above the lowest, with another gap and another ranking of the magnetic orders.", "r²SCAN puts the filled 5f levels of plutonium too high and the empty ones too low, so the real gap may be much wider than r²SCAN's. Spin–orbit coupling, which is left out, splits the 5f bands of plutonium, and may change the band gap markedly.", "r²SCAN+rVV10 can choose the wrong magnetic order, or give one to a crystal that really has none."], "caution": "Some of these results are doubtful; see the notes after them.", "values": {"refractive_index_at_long_wavelengths": 2.76, "electronic_permittivity": 7.64, "refractive_index_at_589_nm": 3.13, "refractive_index_at_589_nm_by_polarisation": {"at 51° from b": 3.07, "at 44° from c": 3.11, "at 22° from a": 3.19}, "birefringence_at_long_wavelengths": 0.024, "birefringence_at_589_nm": 0.121, "abbe_number": null, "onset_of_direct_absorption_at_1_per_μm_eV": 1.52, "onset_above_band_gap_eV": 0.02, "onset_of_direct_absorption_at_10_per_μm_eV": 2.84, "direct_absorption_at_589_nm_per_μm": 1.4, "efficiency_of_an_ideal_solar_cell_0.5_μm_thick_by_direct_absorption_percent": 19.0}, "structure": {"cell": {"a": 7.362, "b": 4.278, "c": 7.999, "beta": 108.03}, "sites": [["Ce", "1a", 0, 0, 0], ["In", "1f", 0, 0.5, 0.5], ["In", "1g", 0.5, 0, 0.5], ["Pu", "1e", 0.5, 0.5, 0], ["Se", "2m", 0.2668, 0, 0.7866], ["Se", "2n", 0.2428, 0.5, 0.216]], "relaxed_in": "r²SCAN+rVV10", "starting_structure": "a calculated one from the Alexandria database"}, "ground_state": {"method": "r²SCAN+rVV10", "program": "dft", "energy_above_hull_meV_per_atom": 86, "magnetic_order": "antiferromagnetic"}, "notes_on_the_results": {"notes": ["Every transition is moved up by 1.13 eV, which makes the least direct gap 1.51 eV, as in HSE06. That is also its band gap, to within 0.02 eV.", "The transition across r²SCAN+rVV10's least direct gap is forbidden or nearly so: its Kane energy 2|p|²/m is under 0.01 eV. The first transition at that point whose mean Kane energy is 1 eV or more lies 2.57 eV higher.", "Some polarisation reaches 1 per μm at 1.51 eV, but from 1.68 to 2.06 eV none does, and only at 2.12 eV do they all. The first polarisation lies at 28° from b and the last at 43° from c, 75° apart. In between, the strongest absorption falls back to 0.00 per μm, at 1.87 eV.", "Up to 9 eV, the mean ε₂, smoothed by 0.1 eV, has a peak of 16 at 5.6 eV.", "Light of 589 nm lies above the direct gap, so the index there is the real part of a complex one, which we haven't tested and which can change fast with the wavelength. The mean index rises by 0.2653 from 656 to 486 nm, for an Abbe number of 8.0, which doesn't count, since the crystal absorbs at or near those wavelengths.", "Sunlight (AM1.5G) offers 29.0 mA/cm² above the band gap of 1.50 eV, of which a film 500 nm thick on a mirror, with no reflection at its front, absorbs 17.4. With only the radiative loss of a perfect absorber with that gap, a film's efficiency would be 19.0%. That is as uncertain as the absorption near the edge.", "The shift exceeds the gap that it corrects, so the strength of the absorption near the edge is uncertain. Where that absorption is strong, the index is uncertain too, even at long wavelengths. In a magnet one shift for all transitions is crude, and those within an ion's own shell, which colour many such crystals, are missing. With Pu, spin–orbit coupling could lower the edge by anything from almost nothing to about 1.2 eV, and no value from this spectrum is corrected for that. If p, d or f levels of Pu form a band edge, spin–orbit coupling mixes them, which can brighten a weak or forbidden transition, though not one that parity forbids, and can shrink the spread between polarisations. r²SCAN+rVV10 misplaces the f levels of Ce and Pu, so the transitions from or to them are unreliable.", "A weaker band lies below the main absorption, and the onset at 1 per μm may be either's.", "The remaining notes are on the crystal's structure and ground state.", "The ground state's moments on plutonium are the spins alone, without the orbital moments that spin–orbit coupling brings. The real moments on plutonium, and their order, may be quite different, or they may vanish.", "A further run with spin–orbit coupling ended with markedly other moments than the ground state's, which may or may not be the coupling's doing."]}, "run_times": {"this_property": ["HSE06 single point with band energies, with its SCF unconverged, 2 runs (16 atoms, 18 k-points, bands at 8 k-points, spin-polarised): 95 s to 2.8 min each on 16 vCPUs (AMD EPYC).", "PBEsol+U single point, 2 runs (16 atoms, 8 k-points, spin-polarised): 17 s to 3.3 min each on 4 vCPUs (AMD EPYC).", "PBEsol+U search for the lowest filling of the orbitals (16 atoms, 8 k-points, spin-polarised, light settings): 1.9 min on 4 vCPUs (AMD EPYC).", "HSE06 single point with band energies (16 atoms, 18 k-points, bands at 8 k-points, spin-polarised): 2.0 h on 16 vCPUs (AMD EPYC).", "r²SCAN+rVV10 single point with independent-particle optics, with its SCF unconverged, 2 runs (16 atoms, 84 k-points, 132 empty bands, spin-polarised): 2.7 to 5.2 min each on 16 vCPUs (AMD EPYC).", "r²SCAN+rVV10 single point with independent-particle optics, 2 runs (16 atoms, 84 k-points, spin-polarised): 22 min (1 k-point for the optics, 69 empty bands) and 52 min (132 empty bands, k·p interpolation between the k-points) on 16 vCPUs (AMD EPYC).", "Together these used 56 vCPU-hours."]}}